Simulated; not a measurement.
{"formula": "CrRu6Ir2", "space_group": "C2/m", "property": "orbital make-up of the electronic states", "method": {"name": "r²SCAN, with Löwdin's projections of the states", "program": "our DFT code", "known_error": "In our tests on 61 crystals, our DFT code and VASP agreed within 0.05 eV on a centre and 1 point on a share nine times in ten, but another choice of orbitals often changes a share by 10 to 60% of itself, and typically moves a centre by 0.1 eV, or by 0.3 for an early metal's d and 0.7 for a metal's p."}, "notes": ["Our DFT code projects the states on free atoms' orbitals, made orthogonal by Löwdin's method, and our own script averages over energy, so counts and shares are approximate.", "A shell's centre is the mean energy of the middle 80% of its filled states, over all its element's atoms, and its marks are the means around their 10% and 90% points. Its count includes its share of the bonds, so a formally empty shell has one too.", "Energies are from the Fermi level, and states are counted down to −12 eV, or −17 for Cr 3d. A shell may have gaps between its marks, so its centre is a mean and needn't be a level. Weight in a distant band can pull a mark far out, and the centre too.", "Densities of states are of both spins, and are converged to about 5%, except beside narrow peaks and in dips. Those at the Fermi level are averaged over about 0.1 eV, so beside a steep edge they take in its tail.", "The rest of the states lies in shells that aren't named, such as most elements' outer s, or in no orbital, as between the atoms. Most metals' empty p shells aren't projected on, so their neighbours' counts and shares take in part of that weight.", "These states are calculated without spin–orbit coupling, which would split Ir 5d.", "The remaining notes are on the crystal's structure and ground state.", "r²SCAN puts the magnetic metals Cr, Fe and Co too low in energy beside many of their compounds, so one that has been made can seem unstable, most of all where that element is among its competing phases.", "r²SCAN can give a metal moments that are too large, or that the real one lacks, and can choose the wrong order."], "values": {"filled_shells": {"Cr 3d": {"electrons_per_atom": 5.0, "centre_eV": -2.2, "lower_mark_eV": -5.0, "upper_mark_eV": -0.6}, "Ru 4d": {"electrons_per_atom": 7.2, "centre_eV": -3.3, "lower_mark_eV": -5.9, "upper_mark_eV": -0.9}, "Ir 5d": {"electrons_per_atom": 7.8, "centre_eV": -3.92, "lower_mark_eV": -6.2, "upper_mark_eV": -1.2}}, "states_at_the_fermi_level_per_eV_per_atom": 0.87, "mean_states_per_eV_per_atom_in_ranges_from_the_fermi_level": {"−1.5 to 0 eV": 0.95, "−0.3 to 0 eV": 0.75, "0 to 0.3 eV": 0.96, "0 to 1.5 eV": 1.11}, "shares_at_the_fermi_level_percent": {"Ru 4d": 68, "Ir 5d": 17, "Cr 3d": 9, "the rest": 7}, "states_at_the_fermi_level_per_eV_per_atom_of_its_element": {"Cr 3d": 0.68, "Ru 4d": 0.89, "Ir 5d": 0.66}}, "structure": {"cell": {"a": 14.081, "b": 2.702, "c": 6.632, "beta": 103.51}, "sites": [["Cr", "2a", 0, 0, 0], ["Ru", "4i", 0.0739, 0, 0.6669], ["Ru", "4i", 0.2598, 0, 0.3355], ["Ru", "4i", 0.3293, 0, -0.0014], ["Ir", "4i", 0.4083, 0, 0.6672]], "relaxed_in": "r²SCAN", "starting_structure": "a calculated one from the Alexandria database"}, "ground_state": {"method": "r²SCAN", "program": "our DFT code", "energy_above_hull_meV_per_atom": 62, "magnetic_order": "antiferromagnetic"}, "notes_on_the_results": {"notes": ["Within 1.5 eV of the Fermi level the density of states, per eV and atom and averaged over about 0.1 eV, is highest (1.33) at +1.35 eV. Within 1.5 eV of the Fermi level it is lowest (0.72) at −0.25 eV."]}, "run_times": {"this_property": ["Our DFT code, r²SCAN single point with density of states (18 atoms, 210 k-points, 1,300-point k-mesh for the density of states, spin-polarised): 5.6 min on 16 vCPUs (Intel Xeon)."]}}